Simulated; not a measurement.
{"formula": "Co3B7O13I", "space_group": "R3c", "property": "electric field gradients and quadrupole couplings", "method": {"name": "r²SCAN+U (U = 2.3 eV on Co)", "program": "dft", "known_error": "In our tests on 74 crystals, none a known magnet or with a U, 83 quadrupole couplings lay typically 10% from the measured ones, but small ones can be far off, and in four salts with nearly degenerate d orbitals Fe's Mössbauer splittings were mostly 1.6 to 3 times too large."}, "notes": ["The gradients are for atoms at rest. Vzz is the tensor's principal value of largest size. A coupling is the size of eQVzz/h, for the isotope's tabulated quadrupole moment Q (Stone, IAEA, INDC(NDS)-0833, 2021). A site's number counts its element's sites in the structure's order.", "Spin–orbit coupling is left out, which can move the gradients at and beside I. In our tests it moved some heavy elements' by next to nothing, and Bi's in Bi₂Se₃ by over half.", "The gradients are those of the magnetic state, whose order, uneven filling of the orbitals or slight distortion can give a site a gradient or an asymmetry that the structure's symmetry forbids. Where it makes a site's atoms differ, the largest is given. An NQR line leaves out the hyperfine field of that order, which would split it.", "The remaining notes are on the crystal's structure and ground state.", "In our tests on oxides, the gap in r²SCAN with a U missed measured ones by 0.5 eV on average, and was about as often too wide as too narrow.", "With spin–orbit coupling a gap in r²SCAN+U is usually too narrow, so it needn't be nearer the real one than the gap without.", "r²SCAN+U can choose the wrong magnetic order, or give one to a crystal that really has none.", "With a U, an order of the d orbitals can distort a crystal far more than it really does."], "caution": "The crystal's structure or ground state is in some doubt; see the notes after the results.", "structure": {"cell": {"a": 8.583, "c": 21.198}, "sites": [["Co", "18b", 0.0236, 0.5106, 0], ["B", "6a", 0, 0, 0.1014], ["B", "18b", 0.0026, 0.501, 0.2528], ["B", "18b", 0.1015, 0.2042, 0.4754], ["O", "6a", 0, 0, 0.4932], ["O", "18b", 0.0008, 0.1601, 0.6059], ["O", "18b", 0.0225, 0.2188, 0.9163], ["O", "18b", 0.0248, 0.4378, 0.6915], ["O", "18b", 0.0728, 0.3761, 0.134], ["I", "6a", 0, 0, 0.2573]], "relaxed_in": "r²SCAN+U (U = 2.3 eV on Co)", "starting_structure": "a measured one from the Crystallography Open Database"}, "values": {"sites": {"Co": {"Vzz_1e21_V_per_m2": 10.1, "asymmetry": 0.31, "isotope": "59Co", "quadrupole_coupling_size_MHz": 103, "highest_NQR_line_MHz": 21.8}, "B1": {"Vzz_1e21_V_per_m2": 2.66, "asymmetry": 0.0, "isotope": "11B", "quadrupole_coupling_size_MHz": 2.61, "highest_NQR_line_MHz": 1.31}, "B2": {"Vzz_1e21_V_per_m2": 0.39, "asymmetry": 0.43, "isotope": "11B", "quadrupole_coupling_size_MHz": 0.385, "highest_NQR_line_MHz": 0.198}, "B3": {"Vzz_1e21_V_per_m2": 0.68, "asymmetry": 0.11, "isotope": "11B", "quadrupole_coupling_size_MHz": 0.664, "highest_NQR_line_MHz": 0.333}, "O1": {"Vzz_1e21_V_per_m2": -9.87, "asymmetry": 0.0, "isotope": "17O", "quadrupole_coupling_size_MHz": 6.11, "highest_NQR_line_MHz": 1.83}, "O2": {"Vzz_1e21_V_per_m2": -8.35, "asymmetry": 0.71, "isotope": "17O", "quadrupole_coupling_size_MHz": 5.17, "highest_NQR_line_MHz": 1.44}, "O3": {"Vzz_1e21_V_per_m2": -9.79, "asymmetry": 0.46, "isotope": "17O", "quadrupole_coupling_size_MHz": 6.06, "highest_NQR_line_MHz": 1.75}, "O4": {"Vzz_1e21_V_per_m2": -10.1, "asymmetry": 0.61, "isotope": "17O", "quadrupole_coupling_size_MHz": 6.28, "highest_NQR_line_MHz": 1.77}, "O5": {"Vzz_1e21_V_per_m2": -10.1, "asymmetry": 0.53, "isotope": "17O", "quadrupole_coupling_size_MHz": 6.26, "highest_NQR_line_MHz": 1.79}, "I": {"Vzz_1e21_V_per_m2": 2.32, "asymmetry": 0.29, "Vzz_axis": "along c", "isotope": "127I", "quadrupole_coupling_size_MHz": 38.6, "highest_NQR_line_MHz": 11.4}}}, "ground_state": {"method": "r²SCAN+U", "program": "dft", "energy_above_hull_meV_per_atom": 0, "magnetic_order": "antiferromagnetic"}, "notes_on_the_results": {"notes": ["By Löwdin's projections, I's p orbital along the axis of Vzz holds 1.83 electrons, and the two across it 1.83 each on average. These counts move charge from anions to cations, so they compare only between sites with like neighbours, and to about 0.03 electron. In our tests an imbalance of under 0.2 electron followed the gradient poorly.", "The remaining notes are on the crystal's structure and ground state.", "The crystal's relaxation began in space group F-43c with 48 atoms in the primitive cell, and didn't keep that symmetry.", "The electrons with a U may settle in several states, and this is the lowest that a search found in this cell.", "The ground state's band edges weren't searched for again with spin–orbit coupling, so its gap with that may be too wide."]}, "run_times": {"this_property": ["r²SCAN+U single point with electric field gradients (48 atoms, 108 k-points, spin-polarised): 6.5 min on 16 vCPUs (AMD EPYC).", "r²SCAN+U single point (48 atoms, 108 k-points, spin-polarised): 7.0 min on 16 vCPUs (AMD EPYC).", "Together these used 3.6 vCPU-hours."]}}